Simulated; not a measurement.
{"formula": "Ba4Sr8Ca", "space_group": "R-3m", "property": "Bader charges", "method": {"name": "r²SCAN, with Bader's analysis of the density", "program": "our DFT code", "known_error": "In our tests on over 100 crystals, our DFT code's and VASP's mean charges of an element differed by 0.01 e in the median, and by about 0.3 e at most, in perchlorates, where our DFT code's match a calculation with all the electrons."}, "notes": ["Sites are numbered by element in the order of the structure's list, and are given only where an element's atoms differ by 0.05 e or more.", "A Bader charge is not an oxidation state: in a salt it's usually smaller, and in an alloy it also counts how the atoms share the space.", "Our own script averages the atoms' charges, and gives any maximum of the density on a bond between two like atoms of a non-metal or metalloid to those atoms.", "Electrons between the atoms, as in an electride, count as an atom's unless the density has a maximum there."], "values": {"mean_charges_e": {"Ba": 0.36, "Sr": -0.01, "Ca": -1.33}, "charges_of_unlike_sites_e": {"Ba1": 0.3, "Ba2": 0.41, "Sr1": -0.13, "Sr2": 0.2, "Sr3": 0.25, "Sr4": -0.36}, "mean_basin_volumes_Å3": {"Ba": 52.6, "Sr": 56.5, "Ca": 80.8}}, "structure": {"cell": {"a": 6.863, "c": 54.643}, "sites": [["Ba", "6c", 0, 0, 0.1529], ["Ba", "6c", 0, 0, 0.3835], ["Sr", "6c", 0, 0, 0.0749], ["Sr", "6c", 0, 0, 0.2318], ["Sr", "6c", 0, 0, 0.3087], ["Sr", "6c", 0, 0, 0.4609], ["Ca", "3a", 0, 0, 0]], "relaxed_in": "r²SCAN", "starting_structure": "a calculated one from the Alexandria database"}, "ground_state": {"method": "r²SCAN", "program": "our DFT code", "energy_above_hull_meV_per_atom": 27, "magnetic_order": "none"}, "run_times": {"this_property": ["Our DFT code, r²SCAN single point with Bader charges (13 atoms, 128 k-points): 14 s on 16 vCPUs (AMD EPYC)."]}}